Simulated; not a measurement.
{"formula": "Ni5Ga4Al", "space_group": "P4/mmm", "property": "plasma frequency and Fermi velocity", "method": {"name": "r²SCAN", "program": "The DFT code and BoltzTraP2 26.3.1", "known_error": "In our tests on 28 metals, its plasma frequencies missed the measured ones by 13% in the median and were mostly too high, most of all in the magnets Fe and FeSn, at 1.7 and 2.6 times the measured."}, "notes": ["BoltzTraP2 interpolated the bands from 2760 irreducible k-points. The sums over the Fermi surface are at 300 K, without spin–orbit coupling. The plasma frequency is Drude's, unscreened. All electrons are taken to have one mean free path λ, which isn't calculated. Correlations that make electrons heavier are left out."], "values": {"plasma_frequency_eV": 6.95, "rms_fermi_velocity_1e5_m_per_s": 7.4, "resistivity_times_mean_free_path_1e-16_ohm_m2": 7.67, "lowest_plasma_frequency_eV": 6.69, "highest_plasma_frequency_eV": 7.07, "resistivity_times_mean_free_path_along_best_axis_1e-16_ohm_m2": 7.41, "resistivity_times_mean_free_path_along_worst_axis_1e-16_ohm_m2": 8.24}, "structure": {"cell": {"a": 2.882, "c": 14.296}, "sites": [["Ni", "1a", 0, 0, 0], ["Ni", "2g", 0, 0, 0.2006], ["Ni", "2g", 0, 0, 0.4008], ["Ga", "2h", 0.5, 0.5, 0.1003], ["Ga", "2h", 0.5, 0.5, 0.3012], ["Al", "1d", 0.5, 0.5, 0.5]], "relaxed_in": "r²SCAN", "starting_structure": "a calculated one from the Alexandria database"}, "ground_state": {"method": "r²SCAN", "program": "dft", "energy_above_hull_meV_per_atom": 31, "magnetic_order": "none"}, "notes_on_the_results": {"notes": ["The plasma frequency is 7.07 eV in the ab plane and 6.69 along c, with a root mean square of 6.95. On their own k-mesh, these sums have 0.40 states per eV and atom at the Fermi level.", "The resistivity times λ is 7.41 × 10⁻¹⁶ Ω m² in the ab plane and 8.24 along c, with a harmonic mean of 7.67."]}, "run_times": {"this_property": ["r²SCAN single point with band energies (10 atoms, 392 k-points, bands at 84 k-points): 18 s on 4 vCPUs (AMD EPYC).", "r²SCAN single point with band energies, 10 runs (10 atoms, 392 k-points): from 6 s (bands at 180 k-points) to 20 s (bands at 920 k-points) on 16 vCPUs (AMD EPYC), summing to 2.4 min.", "BoltzTraP2, band interpolation and Boltzmann transport, 5 runs (10 atoms, 6 bands): from 10 s (455 irreducible k-points) to 56 s (2,760 irreducible k-points) on 4 vCPUs (Intel Xeon), summing to 1.8 min.", "Together these used 46 vCPU-minutes."]}}